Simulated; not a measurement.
{"formula": "C18H20N2", "space_group": "P2_1/c", "property": "electric field gradients and quadrupole couplings", "method": {"name": "r²SCAN+rVV10", "program": "dft", "known_error": "In our tests on 74 crystals, 83 quadrupole couplings of various elements lay typically 10% from the measured ones, and within 25% four times in five, though small ones can be far off."}, "notes": ["The gradients are for atoms at rest. Vzz is the tensor's principal value of largest size. A coupling is the size of eQVzz/h, for the isotope's tabulated quadrupole moment Q (Stone, IAEA, INDC(NDS)-0833, 2021). A site's number counts its element's sites in the structure's order.", "Our tests had no ²H, and no ¹⁴N in a molecule. Where water or a CH₃, NH₃ or NH₄ group turns, a measured coupling is an average, and can be far smaller.", "The remaining notes are on the crystal's structure and ground state.", "In a crystal of molecules, the gap in r²SCAN+rVV10 was typically 35 to 45% narrower than by G₀W₀ in our tests."], "structure": {"cell": {"a": 5.337, "b": 13.96, "c": 9.527, "beta": 105.42}, "sites": [["C", "4e", 0.0043, 0.1133, 0.1165], ["C", "4e", 0.0771, 0.0399, 0.2334], ["C", "4e", 0.1175, 0.0378, 0.7664], ["C", "4e", 0.1127, 0.2448, 0.4981], ["C", "4e", 0.1363, 0.7436, 0.0967], ["C", "4e", 0.1816, 0.1847, 0.1038], ["C", "4e", 0.2433, 0.6147, 0.4809], ["C", "4e", 0.3134, 0.6858, 0.5862], ["C", "4e", 0.3781, 0.5185, 0.9456], ["H", "4e", 0.0466, 0.0899, 0.6802], ["H", "4e", 0.1621, 0.0758, 0.8704], ["H", "4e", 0.1909, 0.688, 0.1785], ["H", "4e", 0.2526, 0.191, 0.4869], ["H", "4e", 0.2266, 0.5306, 1.0022], ["H", "4e", 0.3001, 0.0072, 0.7549], ["H", "4e", 0.3741, 0.1829, 0.1783], ["H", "4e", 0.3853, 0.561, 0.4733], ["H", "4e", 0.4184, 0.5891, 0.9053], ["H", "4e", 0.5078, 0.6863, 0.6591], ["N", "4e", 0.2983, 0.0488, 0.3264]], "relaxed_in": "r²SCAN+rVV10", "starting_structure": "a measured one from the Crystallography Open Database"}, "values": {"sites": {"C1": {"Vzz_1e21_V_per_m2": 2.61, "asymmetry": 0.36}, "C2": {"Vzz_1e21_V_per_m2": 3.43, "asymmetry": 0.12}, "C3": {"Vzz_1e21_V_per_m2": 0.65, "asymmetry": 0.76}, "C4": {"Vzz_1e21_V_per_m2": 3.13, "asymmetry": 0.05}, "C5": {"Vzz_1e21_V_per_m2": 3.25, "asymmetry": 0.1}, "C6": {"Vzz_1e21_V_per_m2": 3.2, "asymmetry": 0.1}, "C7": {"Vzz_1e21_V_per_m2": 2.93, "asymmetry": 0.17}, "C8": {"Vzz_1e21_V_per_m2": 3.02, "asymmetry": 0.13}, "C9": {"Vzz_1e21_V_per_m2": 1.81, "asymmetry": 0.17}, "H1": {"Vzz_1e21_V_per_m2": 2.82, "asymmetry": 0.04, "isotope": "2H", "quadrupole_coupling_size_MHz": 0.195, "highest_NQR_line_MHz": 0.148}, "H2": {"Vzz_1e21_V_per_m2": 2.75, "asymmetry": 0.02, "isotope": "2H", "quadrupole_coupling_size_MHz": 0.19, "highest_NQR_line_MHz": 0.144}, "H3": {"Vzz_1e21_V_per_m2": 2.9, "asymmetry": 0.07, "isotope": "2H", "quadrupole_coupling_size_MHz": 0.2, "highest_NQR_line_MHz": 0.153}, "H4": {"Vzz_1e21_V_per_m2": 2.83, "asymmetry": 0.05, "isotope": "2H", "quadrupole_coupling_size_MHz": 0.196, "highest_NQR_line_MHz": 0.149}, "H5": {"Vzz_1e21_V_per_m2": 2.67, "asymmetry": 0.04, "isotope": "2H", "quadrupole_coupling_size_MHz": 0.185, "highest_NQR_line_MHz": 0.14}, "H6": {"Vzz_1e21_V_per_m2": 2.68, "asymmetry": 0.02, "isotope": "2H", "quadrupole_coupling_size_MHz": 0.185, "highest_NQR_line_MHz": 0.14}, "H7": {"Vzz_1e21_V_per_m2": 2.9, "asymmetry": 0.03, "isotope": "2H", "quadrupole_coupling_size_MHz": 0.2, "highest_NQR_line_MHz": 0.152}, "H8": {"Vzz_1e21_V_per_m2": 2.94, "asymmetry": 0.07, "isotope": "2H", "quadrupole_coupling_size_MHz": 0.203, "highest_NQR_line_MHz": 0.156}, "H9": {"Vzz_1e21_V_per_m2": 2.65, "asymmetry": 0.04, "isotope": "2H", "quadrupole_coupling_size_MHz": 0.183, "highest_NQR_line_MHz": 0.139}, "H10": {"Vzz_1e21_V_per_m2": 2.88, "asymmetry": 0.06, "isotope": "2H", "quadrupole_coupling_size_MHz": 0.199, "highest_NQR_line_MHz": 0.152}, "N": {"Vzz_1e21_V_per_m2": -9.06, "asymmetry": 0.12, "Vzz_axis": "at 54° to its shortest bond (to C)", "isotope": "14N", "quadrupole_coupling_size_MHz": 4.48, "highest_NQR_line_MHz": 3.49}}}, "ground_state": {"method": "r²SCAN+rVV10", "program": "dft", "energy_above_hull_meV_per_atom": 158, "magnetic_order": "none"}, "notes_on_the_results": {"notes": ["Among the atoms of N, Vzz lies along 2 different directions.", "By Löwdin's projections, N's p orbital along the axis of Vzz holds 1.60 electrons, and the two across it 1.16 each on average. These counts move charge from anions to cations, so they compare only between sites with like neighbours, and to about 0.03 electron. In our tests such counts followed large changes of a gradient, but not always those of about 10%.", "The remaining notes are on the crystal's structure and ground state.", "Its volume ends 6% smaller than in the measured structure from which it began. The calculation leaves out thermal and zero-point expansion."]}, "run_times": {"this_property": ["r²SCAN+rVV10 single point with electric field gradients (80 atoms, 56 k-points): 26 s on 16 vCPUs (AMD EPYC).", "r²SCAN+rVV10 single point (80 atoms, 56 k-points): 37 s on 16 vCPUs (AMD EPYC).", "Together these used 17 vCPU-minutes."]}}